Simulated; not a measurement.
{"material": "Fm-3m NbN(100) on R-3m Sb(0001)", "family": "joints between two conductors", "design": {"substrate": "Sb", "film": "NbN", "fit": 1}, "method": "One abrupt interface between two stoichiometric slabs in vacuum, at 0 K, with the film strained to the substrate. Indices are on the axes of each space group's standard setting. Each crystal was relaxed beforehand in r²SCAN+rVV10 in VASP. The learned potential PET-MAD ranked its faces and endings, and with D3 chose the arrangement, and but for magnetic metals and some other magnets set the film's thinning and inner displacements and each slab's far face, which DFT holds as they are. r²SCAN+rVV10 in our DFT code (PAW, 480 eV, dipole correction) relaxed up to 6 Å on each side of the interface, and the same atoms of each slab alone, for up to three pairs of endings. The values are those of the pair with the highest work of separation less the cost of its two cuts, which is the potential's less what the bare slabs gain in DFT.", "check_against_measurements": {"summary": "The works were compared with published values for 30 pairs. The 6 pairs of solid elements, whose values rest on estimated surface energies, were 0.27 J/m² off (root mean square), but the 24 of a metal on a carbide, nitride or boride, mostly measured as liquid drops and then raised by 28% (the median by which the solid metals' calculated surface energies exceed their liquids' measured surface tensions), were 1.3 J/m² too high on average, and their differences hardly beat predicting none (1.15 against 1.26 J/m²). The work functions of 41 faces, nearly all of elements, were 0.31 eV off, and 0.11 eV too low on average. Works between other compounds, and the distance, are unchecked. About a fifth of the library was added after this comparison: most of its magnets, ordered alloys and semimetals, every crystal of over 24 atoms, and those with Pr, Nd or a noble gas.", "properties": {"work of separation": {"bar": "missed, with an error in a change of 1.18 J/m², against a bar of 0.45 and 1.44 for predicting no change", "least_change_taken_as_resolved": "1.45 J/m²"}, "contact potential": {"bar": "missed, with an error in a change of 0.41 eV, against a bar of 0.30 and 0.82 for predicting no change", "least_change_taken_as_resolved": "0.45 eV"}}}, "warnings": ["Nothing tests how far the two crystals would react in time, or whether this interface could be grown. Other faces, endings or oxygen contents can give very different values."], "caution": "Some of these results are doubtful; see the notes after them.", "substrate": {"formula": "Sb", "space_group": "R-3m", "lattice_lengths_A": [4.33, 4.33, 11.337], "face": "(0001)", "cells_in_the_ending": 1, "outer_planes_before_relaxing": "Sb, Sb at 1.5 Å", "bare_work_function_eV": 4.26}, "film": {"formula": "NbN", "space_group": "Fm-3m", "lattice_lengths_A": [4.404, 4.404, 4.404], "face": "(100)", "cells_in_the_ending": 1, "outer_planes_before_relaxing": "NbN, NbN at 2.2 Å", "on_the_relaxed_bare_face": "each element's outermost atom lies at a depth of 0.0 Å for N and 0.4 Å for Nb", "note": "The lattice lengths are the unstrained crystal's, and the bare levels the strained film's.", "bare_work_function_eV": 3.08}, "fit": "5 cells of NbN(100) on 3 of Sb(0001), with [001] along [1-210], in 48.7 Å² and 84 atoms; the film is strained by +2.2% and −1.7% in the plane and +0.2% along its normal", "values": {"work_of_separation_J_per_m2": 0.77, "shortest_distance_across_A": 2.93, "contact_potential_eV": -1.19}, "standard_errors": {}, "definitions": {"work_of_separation_J_per_m2": "The energy to part the interface into two relaxed slabs, with the film still strained.", "shortest_distance_across_A": "The shortest distance between an atom of the substrate and one of the film.", "contact_potential_eV": "The film's work function less the substrate's, on the bare faces that join."}, "search": ["the learned potential PET-MAD, with D3's dispersion, relaxed 32 placings, and has a work of separation of 0.86 J/m² for this one", "Sb ends, before relaxing and in one cell of its face, in Sb, Sb at 1.5 Å", "NbN ends, before relaxing and in one cell of its face, in NbN, NbN at 2.2 Å"], "other_endings": [], "bonding": "shortest distance across 2.93 Å (Nb–Sb, the film's atom first); contacts within 1.17 times their covalent radii and 0.7 Å of both atoms' shortest: Nb–Sb 6.2 per nm² at 2.93–3.06 Å", "structure": {"cell_A": [[4.33, 0.0, 0.0], [-2.165, 11.249, 0.0], [0.0, 0.0, 40.32]], "symbols": "Sb Sb Sb Sb Sb Sb Sb Sb Sb Sb Sb Sb Sb Sb Sb Sb Sb Sb Sb Sb Sb Sb Sb Sb Nb N Nb N Nb N Nb N Nb N Nb N Nb N Nb N Nb N Nb N Nb N Nb N Nb N Nb N Nb N Nb N Nb N Nb N Nb N Nb N Nb N Nb N Nb N Nb N Nb N Nb N Nb N Nb N Nb N Nb N", "substrate_atoms": 24, "positions_from_the_learned_potential_A": [[0.0, 0.01, 6.75], [2.17, 1.25, 8.25], [0.0, 2.5, 10.57], [2.16, 3.75, 12.06], [2.16, 1.25, 14.32], [0.08, 2.52, 15.83], [4.21, 0.0, 17.97], [2.02, 1.19, 19.49], [2.17, 3.75, 6.75], [0.0, 5.0, 8.25], [2.17, 6.25, 10.57], [-0.0, 7.5, 12.06], [0.0, 5.0, 14.32], [2.13, 6.26, 15.85], [2.28, 3.73, 18.06], [0.29, 5.0, 19.62], [0.0, 7.5, 6.75], [2.17, 8.75, 8.25], [0.0, 10.0, 10.57], [2.16, 11.25, 12.06], [2.16, 8.75, 14.32], [-0.03, 9.99, 15.81], [-0.02, 7.51, 18.14], [2.04, 8.88, 19.58], [3.49, 0.55, 33.29], [1.33, 0.55, 33.57], [1.32, 0.56, 31.37], [3.49, 0.56, 31.18], [3.49, 0.55, 29.02], [1.32, 0.55, 29.02], [1.5, 0.69, 26.92], [3.66, 0.64, 26.8], [3.62, 0.66, 24.48], [1.46, 0.59, 24.62], [1.55, 0.78, 22.44], [3.72, 0.59, 22.32], [-0.84, 5.05, 33.29], [1.33, 5.05, 33.57], [1.32, 5.06, 31.37], [-0.84, 5.06, 31.18], [-0.84, 5.05, 29.02], [1.32, 5.05, 29.02], [1.51, 4.96, 26.88], [-0.65, 5.27, 26.86], [-0.79, 4.95, 24.66], [1.38, 5.21, 24.66], [1.37, 5.02, 22.53], [-0.8, 5.13, 22.52], [1.33, 2.8, 33.29], [3.49, 2.8, 33.57], [3.49, 2.81, 31.37], [1.32, 2.81, 31.18], [1.32, 2.8, 29.02], [3.49, 2.8, 29.02], [3.63, 3.0, 26.91], [1.47, 2.81, 26.73], [1.47, 2.92, 24.47], [3.64, 2.78, 24.69], [3.64, 2.83, 22.53], [1.48, 2.91, 22.27], [-0.84, 9.55, 33.29], [1.33, 9.55, 33.57], [1.32, 9.56, 31.37], [-0.84, 9.56, 31.18], [-0.84, 9.55, 29.02], [1.32, 9.55, 29.02], [1.5, 9.49, 26.87], [-0.66, 9.77, 26.8], [-0.71, 9.49, 24.56], [1.45, 9.75, 24.66], [1.54, 9.5, 22.5], [-0.63, 9.66, 22.38], [1.33, 7.3, 33.29], [-0.84, 7.3, 33.57], [-0.84, 7.31, 31.37], [1.32, 7.31, 31.18], [1.32, 7.3, 29.02], [-0.84, 7.3, 29.02], [-0.67, 7.55, 26.87], [1.5, 7.23, 26.84], [1.4, 7.52, 24.62], [-0.77, 7.22, 24.68], [-0.72, 7.47, 22.6], [1.43, 7.29, 22.45]], "relaxed_positions_A": [[0.0, 0.01, 6.75], [2.17, 1.25, 8.25], [0.0, 2.5, 10.57], [2.16, 3.75, 12.06], [2.16, 1.25, 14.32], [-0.01, 2.51, 15.82], [4.35, 0.09, 17.94], [2.18, 1.28, 19.46], [2.17, 3.75, 6.75], [0.0, 5.0, 8.25], [2.17, 6.25, 10.57], [0.0, 7.5, 12.06], [0.0, 5.0, 14.32], [2.16, 6.28, 15.85], [2.15, 3.72, 18.01], [-0.04, 4.63, 19.73], [0.0, 7.5, 6.75], [2.17, 8.75, 8.25], [0.0, 10.0, 10.57], [2.16, 11.25, 12.06], [2.16, 8.75, 14.32], [-0.0, 10.0, 15.85], [0.02, 7.5, 18.68], [2.18, 9.12, 19.71], [4.42, 0.96, 33.33], [2.26, 0.96, 33.6], [2.25, 0.97, 31.41], [4.42, 0.97, 31.22], [4.41, 0.96, 29.06], [2.25, 0.96, 29.06], [2.22, 1.04, 26.93], [4.37, 1.12, 26.84], [4.39, 1.12, 24.49], [2.23, 0.92, 24.66], [2.21, 1.21, 22.47], [4.38, 1.05, 22.37], [0.09, 5.46, 33.33], [2.26, 5.46, 33.6], [2.25, 5.47, 31.41], [0.09, 5.47, 31.22], [0.08, 5.46, 29.06], [2.25, 5.46, 29.06], [2.31, 5.36, 26.93], [0.13, 5.72, 26.88], [0.03, 5.37, 24.68], [2.2, 5.57, 24.7], [2.22, 5.47, 22.65], [0.05, 5.66, 22.51], [2.26, 3.21, 33.33], [4.42, 3.21, 33.6], [4.42, 3.22, 31.41], [2.25, 3.22, 31.22], [2.25, 3.21, 29.06], [4.41, 3.21, 29.06], [4.31, 3.49, 26.95], [2.15, 3.18, 26.79], [2.22, 3.12, 24.54], [4.39, 3.22, 24.78], [4.37, 3.46, 22.55], [2.21, 3.35, 22.29], [0.09, 9.96, 33.33], [2.26, 9.96, 33.6], [2.25, 9.97, 31.41], [0.09, 9.97, 31.22], [0.08, 9.96, 29.06], [2.25, 9.96, 29.06], [2.13, 10.1, 26.93], [-0.04, 10.16, 26.8], [0.09, 9.88, 24.57], [2.25, 10.19, 24.71], [2.21, 9.9, 22.53], [0.05, 10.13, 22.4], [2.26, 7.71, 33.33], [0.09, 7.71, 33.6], [0.09, 7.72, 31.41], [2.25, 7.72, 31.22], [2.25, 7.71, 29.06], [0.08, 7.71, 29.06], [0.11, 8.02, 26.9], [2.27, 7.7, 26.88], [2.19, 7.97, 24.68], [0.03, 7.61, 24.72], [0.06, 7.91, 22.64], [2.22, 7.68, 22.48]], "largest_force_eV_per_A": 0.112}, "notes_on_the_results": {"warnings": ["Sb has few states at its Fermi level, which its faces, strain or doping can therefore move, and it's calculated without spin–orbit coupling."]}, "run_times": ["structure search with the learned potential PET-MAD and D3 (84 atoms): 99 s on 16 vCPUs (AMD EPYC).", "r²SCAN+rVV10 relaxation of a slab in our DFT code, 5 runs (24 to 84 atoms): 50 to 703 s each on 16 vCPUs (AMD EPYC, Intel Xeon).", "r²SCAN+rVV10 single point of a slab in our DFT code (84 atoms): 222 s on 60 vCPUs (Intel Xeon).", "r²SCAN+rVV10 single point of a slab in our DFT code, 2 runs (24 to 60 atoms): 126 to 159 s each on 16 vCPUs (Intel Xeon)."]}